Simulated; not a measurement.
{"formula": "RbPtAtO6", "space_group": "P312", "property": "band gap", "method": {"name": "HSE06, without phonons or spin–orbit coupling, but for the values that name the coupling", "program": "dft", "known_error": "We have no test on such crystals, and in our tests on nine compounds of Pd, Pt or Ir without moments, none an oxide, fluoride or chloride, HSE06 missed the measured gap by 0.3 eV on average, either way."}, "notes": ["The change that spin–orbit coupling makes to the gap is from HSE06 made self-consistent with it.", "The remaining notes are on the crystal's structure and ground state.", "Nearly all the compounds of At from which the hull is built are copies of like elements' compounds, so a missing competing phase is likelier than usual.", "Spin–orbit coupling, left out unless a result names it, is strong in At. In our r²SCAN tests it raised four astatides' formation energies by 0.2 eV per At atom, lowered KAtF₄'s by as much, and narrowed the astatides' gaps by up to 0.9 eV."], "values": {"band_gap_eV": 2.11, "gap_type": "indirect", "valence_top_at": "M", "conduction_bottom_at": "Γ", "least_direct_gap_eV": 2.32, "least_direct_gap_at": "M", "band_gap_with_spin_orbit_eV": 1.99, "least_direct_gap_with_spin_orbit_eV": 2.04}, "structure": {"cell": {"a": 5.342, "c": 6.393}, "sites": [["Rb", "1a", 0, 0, 0], ["Pt", "1d", "1/3", "2/3", 0.5], ["At", "1f", "2/3", "1/3", 0.5], ["O", "6l", 0.0094, 0.372, 0.6719]], "relaxed_in": "r²SCAN", "starting_structure": "a guess, made by putting other elements into another crystal's structure, with its cell estimated from like compounds, by learned potentials and a fit to DFT's volumes"}, "ground_state": {"method": "r²SCAN", "program": "dft", "energy_above_hull_meV_per_atom": 82, "band_gap_eV": 1.15, "band_gap_with_spin_orbit_eV": 1.08, "magnetic_order": "none"}, "notes_on_the_results": {"notes": ["The coupling changes the ground state's gap by at most a third, and on average narrows its direct gaps by under a third of the least one, so the bands are taken not to be inverted by it."]}, "run_times": {"this_property": ["HSE06 single point with band energies (9 atoms, 5×5×5 k-mesh, bands at 5 k-points): 96 s on 16 vCPUs (Intel Xeon).", "HSE06+SOC single point with band energies (9 atoms, 5×5×5 k-mesh, bands at 3 k-points): 7.1 min on 16 vCPUs (Intel Xeon).", "Together these used 2.3 vCPU-hours."]}}